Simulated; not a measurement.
{"formula": "Pb(XeF2)3(AsF6)2", "space_group": "C2/m", "property": "spin–orbit splittings at the band edges", "method": {"name": "r²SCAN with spin–orbit coupling", "program": "dft", "known_error": "In our tests on 11 semiconductors with no atom heavier than tellurium, r²SCAN's split-off energies were typically 5% under the measured ones (in Carrier and Wei, arXiv:cond-mat/0403409), while its gaps are usually too narrow, and its spin splittings have had only one test against measurement (Sakano et al., arXiv:1205.3005)."}, "notes": ["The bands, and so the gap, were made self-consistent with spin–orbit coupling, with no atom moved.", "The crystal has an inversion, which with time reversal keeps every level twofold, so no band's spins are split.", "Coordinates of k are in the reciprocal axes of the conventional cell.", "The remaining notes are on the crystal's structure and ground state.", "Without spin–orbit coupling, the gap in r²SCAN+rVV10 of a halide of Tl or Pb is typically about 10% too narrow.", "With spin–orbit coupling a gap in r²SCAN+rVV10 is usually too narrow, so it needn't be nearer the real one than the gap without."], "caution": "The crystal's structure or ground state is in some doubt; see the notes after the results.", "structure": {"cell": {"a": 12.213, "b": 12.174, "c": 10.644, "beta": 99.15}, "sites": [["Pb", "4i", 0.213, 0, 0.7176], ["As", "4e", 0.25, 0.25, 0], ["As", "4i", 0.2977, 0, 0.3944], ["Xe", "2a", 0, 0, 0], ["Xe", "2b", 0, 0.5, 0], ["Xe", "8j", 0.0562, 0.2398, 0.3353], ["F", "4i", 0.033, 0, 0.8196], ["F", "4i", 0.1787, 0, 0.4749], ["F", "4i", 0.2067, 0, 0.2527], ["F", "4i", 0.3781, 0, 0.5465], ["F", "4i", 0.4118, 0, 0.3192], ["F", "4i", 0.4145, 0, 0.8221], ["F", "8j", 0.0767, 0.1503, 0.6319], ["F", "8j", 0.1266, 0.2373, 0.0601], ["F", "8j", 0.1775, 0.3061, 0.8629], ["F", "8j", 0.1914, 0.325, 0.309], ["F", "8j", 0.2025, 0.3579, 0.5995], ["F", "8j", 0.2306, 0.1172, 0.9326]], "relaxed_in": "r²SCAN+rVV10", "starting_structure": "a measured one from the Crystallography Open Database"}, "values": {"r²SCAN_gap_without_the_coupling_eV": 3.36, "r²SCAN_gap_with_the_coupling_eV": 3.24, "valence_top_at": "zone-boundary point k = (0, 0, 0.5)", "conduction_bottom_at": "near k = (0, 0, 0.25)", "valence_spin_splitting_meV": 0, "valence_spin_splitting_coefficient_α_eV_Å": 0, "conduction_spin_splitting_meV": 0, "conduction_spin_splitting_coefficient_α_eV_Å": 0}, "ground_state": {"method": "r²SCAN+rVV10", "program": "dft", "energy_above_hull_meV_per_atom": 0, "magnetic_order": "none"}, "notes_on_the_results": {"notes": ["Without the coupling, the conduction edge at the zone-boundary point k = (0, 0, 0.5) has three levels within 166 meV. With it, the second pair of levels there lies 14 meV higher than the first, and the third 234 meV higher. The closest fit to one threefold level has a split-off energy of 58 meV. That doesn't count as a value, since the fit misses one of the levels by 60 meV.", "Without the coupling, the valence edge isn't a threefold level that lies clear of the other bands, so it gets no split-off energy.", "The remaining notes are on the crystal's structure and ground state.", "The ground state's band edges weren't searched for again with spin–orbit coupling, so its gap with that may be too wide."]}, "run_times": {"this_property": ["r²SCAN single point, 2 runs (48 atoms): 10 s (18 k-points) and 22 s (54 k-points) on 16 vCPUs (AMD EPYC).", "r²SCAN single point with band energies, 3 runs (48 atoms, 18 k-points): from 14 s (bands at 10 k-points) to 40 s (bands at 59 k-points) on 16 vCPUs (AMD EPYC), summing to 75 s.", "r²SCAN+SOC single point with band energies (48 atoms, 18 k-points, with a search for the band edges over many further k-points): 66 s on 16 vCPUs (AMD EPYC).", "Together these used 46 vCPU-minutes."]}}